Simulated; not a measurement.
{"formula": "CrAu7", "space_group": "Fm-3m", "property": "magnetic moments under pressure", "method": {"name": "r²SCAN, from cells of slightly less and more volume with the shape and atoms relaxed, at 0 K", "program": "dft", "known_error": "In our tests of r²SCAN on three strongly magnetic metals, the net moment's fall with pressure was within 12% of the measured one in two of them, but three times too small in YFe₂, and in 29 crystals whose d ln m/d ln V was 1 or more, another meta-GGA found no magnetic order in half, and typically differed by a factor of two in the rest."}, "notes": ["The values leave out spin–orbit coupling.", "The remaining notes are on the crystal's structure and ground state.", "r²SCAN puts the magnetic metals Cr, Fe and Co too low in energy beside many of their compounds, so one that has been made can seem unstable, most of all where that element is among its competing phases.", "r²SCAN can give a metal moments that are too large, or that the real one lacks, and can choose the wrong order."], "structure": {"cell": {"a": 8.215}, "sites": [["Cr", "4a", 0, 0, 0], ["Au", "4b", 0.5, 0.5, 0.5], ["Au", "24d", 0, 0.25, 0.25]], "relaxed_in": "r²SCAN", "starting_structure": "a calculated one from the Alexandria database"}, "values": {"log_moment_slope_with_log_volume": 0.16, "hydrostatic_bulk_modulus_GPa": 146}, "ground_state": {"method": "r²SCAN", "program": "dft", "energy_above_hull_meV_per_atom": 29, "magnetic_order": "ferromagnetic"}, "notes_on_the_results": {"notes": ["With 2% less and more volume (steps of 0.02 in ln V), and the shape and atoms relaxed, in the same magnetic order, the pressure changes by +3.10 and −2.76 GPa, which is a bulk modulus of 146 GPa.", "The integral of the spin density's size, which is 0.59 μB per atom, changes by −0.31% when squeezed and by +0.32% when stretched, so d ln m/d ln V is 0.16. The net moment changes by −0.011 and +0.012 μB per formula unit."]}, "run_times": {"this_property": ["r²SCAN relaxation in a fixed cell, 3 runs (8 atoms, 9×9×9 k-mesh, spin-polarised, 1 step): 7 to 9 s each on 16 vCPUs (AMD EPYC), summing to 23 s."]}}